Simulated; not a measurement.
{"formula": "Pd2CuZn3", "space_group": "P-3m1", "property": "orbital make-up of the electronic states", "method": {"name": "r²SCAN, with Löwdin's projections of the states", "program": "our DFT code", "known_error": "In our tests on 61 crystals, our DFT code and VASP agreed within 0.05 eV on a centre and 1 point on a share nine times in ten, but another choice of orbitals often changes a share by 10 to 60% of itself, and typically moves a centre by 0.1 eV, or by 0.3 for an early metal's d and 0.7 for a metal's p."}, "notes": ["Our DFT code projects the states on free atoms' orbitals, made orthogonal by Löwdin's method, and our own script averages over energy, so counts and shares are approximate.", "A shell's centre is the mean energy of the middle 80% of its filled states, over all its element's atoms, and its marks are the means around their 10% and 90% points. Its count includes its share of the bonds, so a formally empty shell has one too.", "In our tests against measurement (in arXiv:1505.05245 and arXiv:2007.11150), r²SCAN put the d states of Zn and Cd 1.6 to 3.2 eV too high.", "Energies are from the Fermi level, and states are counted down to −12 eV, or −17 for Zn 3d. A shell may have gaps between its marks, so its centre is a mean and needn't be a level. Weight in a distant band can pull a mark far out, and the centre too.", "Densities of states are of both spins, and are converged to about 5%, except beside narrow peaks and in dips. Those at the Fermi level are averaged over about 0.1 eV, so beside a steep edge they take in its tail."], "caution": "Some of these results are doubtful; see the notes after them.", "structure": {"cell": {"a": 4.243, "c": 10.405}, "sites": [["Pd", "1a", 0, 0, 0], ["Pd", "1b", 0, 0, 0.5], ["Pd", "2d", "1/3", "2/3", 0.17], ["Cu", "2d", "1/3", "2/3", 0.6669], ["Zn", "2c", 0, 0, 0.2533], ["Zn", "2d", "1/3", "2/3", 0.4184], ["Zn", "2d", "1/3", "2/3", 0.9141]], "relaxed_in": "r²SCAN", "starting_structure": "a calculated one from the Alexandria database"}, "values": {"filled_shells": {"Pd 4d": {"electrons_per_atom": 9.6, "centre_eV": -3.42, "lower_mark_eV": -5.7, "upper_mark_eV": -2.1}, "Cu 3d": {"electrons_per_atom": 9.8, "centre_eV": -3.19, "lower_mark_eV": -4.3, "upper_mark_eV": -2.5}, "Zn 3d": {"electrons_per_atom": 10.0, "centre_eV": -7.58, "lower_mark_eV": -7.9, "upper_mark_eV": -6.8}}, "states_at_the_fermi_level_per_eV_per_atom": 0.29, "mean_states_per_eV_per_atom_in_ranges_from_the_fermi_level": {"−1.5 to 0 eV": 0.29, "−0.3 to 0 eV": 0.29, "0 to 0.3 eV": 0.3, "0 to 1.5 eV": 0.27}, "shares_at_the_fermi_level_percent": {"Pd 4d": 22, "Cu 3d": 4, "Zn 3d": 1, "the rest": 73}, "states_at_the_fermi_level_per_eV_per_atom_of_its_element": {"Pd 4d": 0.19, "Cu 3d": 0.078, "Zn 3d": 0.007}}, "ground_state": {"method": "r²SCAN", "program": "our DFT code", "energy_above_hull_meV_per_atom": 23, "magnetic_order": "none"}, "notes_on_the_results": {"notes": ["Within 1.5 eV of the Fermi level the density of states, per eV and atom and averaged over about 0.1 eV, is highest (0.44) at −0.75 eV. It stays above half of that from −0.97 to +1.38 eV. Within 1.5 eV of the Fermi level it is lowest (0.17) at −1.20 eV.", "The rest of the states lies in shells that aren't named, such as most elements' outer s, or in no orbital, as between the atoms. At the Fermi level it is so large that the named shells are a poor description. Most metals' empty p shells aren't projected on, so their neighbours' counts and shares take in part of that weight.", "The remaining notes are on the crystal's structure and ground state.", "Another structure of this formula, one from Alexandria in space group P4/mmm, lies 8 meV per atom below the crystal."]}, "run_times": {"this_property": ["Our DFT code, r²SCAN single point with density of states (12 atoms, 400 k-points, 2,268-point k-mesh for the density of states): 39 s on 16 vCPUs (Intel Xeon)."]}}